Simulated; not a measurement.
{"material": "amorphous SiO₂/largely crystalline HfO₂ with an oxide layer of 75% Ca and 25% Na", "family": "dipole layers between amorphous silica and largely crystalline hafnia", "design": {"dopant": "Ca", "codopant": "Na", "share": 25}, "added_cations_1e14_per_cm2": {"Ca": 5.44, "Na": 1.81}, "method": "Learned potentials made this structure. NEP89 quenched the two films, and PET-MAD relaxed them, and then, with every mass set to 25 u, melted the middle of the stack at 5000 K, held it at 3200 K for 4.5 ps, cooled it to 1400 K in 9 ps and then to 100 K, and relaxed it. r²SCAN at 500 eV (PAW, Γ point, dipole correction) then relaxed it for up to 12 steps, towards 0.12 eV/Å. Atoms tagged 0 stayed where the potentials put them, and those tagged 2 moved as one body. The undoped stacks' and crystalline oxides' values were calculated beforehand in the DFT code, with the same PAW files. A threshold shift is the vacuum step of a blank, which is the same stack with a layer of HfO₂, less this stack's.", "check_against_measurements": "This method missed its check: for six elements, differences between mean shifts were 0.32 V off, where 0.25 was allowed and predicting no change gives 0.44. That supports a large change's direction, and not its size. The other quantities are unchecked. No measured shift was compared for Ca. No measured shift was compared for Na.", "limits": "There is no silicon channel, gate metal or fixed charge, and the layer was put at the interface by hand. The potentials have no explicit long-range electrostatics. PET-MAD's energies favour large dipoles more than r²SCAN's do, so it probably exaggerates differences between layers. The slab's free faces can set its gap. The melt's height is fixed by an assumed volume for each oxide, which the added thickness mostly repeats.", "note": "This is one small glass. Its step scatters from glass to glass by 0.6 to 1.2 V, depending on the layer, so only the mean of many is a prediction. A state's shares are as the DFT code divides it among the atoms, and another division would give other shares.", "zero_of_the_shifts": "The blank only adds HfO₂ to HfO₂, which should shift nothing, yet its vacuum step lies 0.26 ± 0.05 V from that of the stack with no layer, for an unknown cause. So the zero of these shifts is unsure by about that much, and those from the blank were mostly more negative than the measured ones.", "threshold_shift_of_all_cells_V": {"mean": -1.138, "standard_error": 0.086, "cells": 128, "mean_from_the_stack_with_no_layer": -0.874}, "r2SCAN": {"vacuum_step_hafnia_less_silica_eV": -0.334, "slab_gap_eV": 4.136, "highest_filled_state_shares": {"Si": 0.01, "O": 0.96, "Hf": 0.03, "Ca": 0.0, "Na": 0.0}, "lowest_empty_state_shares": {"Si": 0.0, "O": 0.4, "Hf": 0.59, "Ca": 0.0, "Na": 0.0}, "threshold_shift_V": -0.063, "largest_force_left_eV_per_angstrom": 0.12, "dopants": {"Ca": {"effective_coordination_number": 4.72, "oxygen_bond_angstrom": 2.342, "share_of_its_oxygens_on_Si": 0.68, "share_of_its_oxygens_on_Hf": 0.48}, "Na": {"effective_coordination_number": 5.72, "oxygen_bond_angstrom": 2.496, "share_of_its_oxygens_on_Si": 1.0, "share_of_its_oxygens_on_Hf": 0.25}}, "Si_O_Si_bridges": 40, "oxygens_on_one_Si": 16, "O_O_bonds": 0}, "structure_from_the_learned_potentials": {"cell_angstrom": [10.5, 10.5, 30.0], "elements": "Si O O Si Si Si Si O O Si Si O Si O O O O O O Si O O Si O O O O Si O Si O Si O O O O O O Si O O O Si O Si O Si Si O Si O Si Si O O Si O O O O O O O Si O Si O O O O O O O O O O Hf O O O O O O Hf Hf O Hf Hf Hf Hf O Hf O O Hf Hf Hf O O O O O O Hf Hf O O O O O O O Hf O O Hf O O O O O Hf O Hf O O O O O O O Hf O Hf O Hf Hf O O O Hf O Hf Hf O Ca Na O Ca Na Ca Ca O Ca O Ca O O O", "tags": "111001111100101010001101100110101000101010111000011100101001101101110101111211211211111112111211211121221121112122111221211122121221121121112211111111111111111", "positions_angstrom": [[1.354, 0.245, 13.825], [3.28, 3.196, 14.808], [3.5, 8.918, 12.538], [3.596, 3.694, 6.877], [5.059, 10.08, 8.697], [6.581, 4.709, 16.664], [4.156, 5.933, 11.648], [1.386, 5.17, 15.044], [3.497, 6.033, 13.111], [4.223, 9.793, 13.762], [6.963, 6.134, 8.464], [6.933, 4.547, 8.755], [9.806, 6.789, 12.312], [4.485, 0.013, 5.486], [7.922, 9.128, 15.204], [4.47, 0.942, 8.001], [10.052, 8.225, 11.582], [0.477, 1.61, 8.144], [4.698, 9.013, 7.549], [1.615, 8.083, 7.336], [3.953, 7.2, 10.652], [10.327, 5.748, 9.576], [4.222, 6.594, 6.83], [0.348, 3.12, 11.734], [8.902, 3.891, 10.46], [10.227, 4.294, 7.486], [6.672, 10.283, 8.863], [3.444, 8.696, 10.945], [0.914, 10.375, 12.304], [5.058, 1.201, 6.484], [9.482, 3.782, 13.896], [3.952, 9.093, 6.085], [10.17, 10.352, 10.01], [4.401, 7.62, 5.549], [2.312, 8.982, 6.127], [0.42, 6.954, 7.263], [2.957, 0.334, 14.056], [8.428, 6.353, 7.762], [3.135, 3.52, 9.787], [5.656, 6.439, 7.572], [0.335, 5.555, 11.909], [4.059, 3.789, 8.424], [0.513, 9.442, 11.066], [3.217, 2.145, 10.509], [7.526, 3.376, 9.711], [4.502, 2.638, 6.033], [7.608, 0.792, 7.964], [0.862, 3.185, 7.961], [8.03, 2.126, 8.836], [6.921, 6.914, 11.394], [8.776, 1.467, 13.062], [10.408, 4.471, 10.68], [9.959, 5.845, 8.002], [2.048, 3.235, 6.861], [9.922, 6.974, 13.906], [10.395, 0.1, 8.398], [6.932, 7.066, 9.785], [1.39, 3.783, 9.388], [3.802, 5.15, 6.228], [4.395, 9.764, 10.14], [1.898, 8.818, 10.488], [8.996, 0.065, 7.535], [7.079, 3.217, 17.106], [4.904, 2.999, 14.783], [0.916, 9.347, 8.137], [10.016, 2.476, 13.033], [6.496, 2.896, 10.781], [6.654, 8.197, 12.246], [6.688, 1.162, 6.648], [3.385, 4.692, 10.91], [2.917, 7.122, 7.745], [8.329, 6.218, 11.901], [0.801, 6.941, 19.524], [9.956, 6.922, 16.61], [9.665, 9.0, 17.947], [6.793, 0.359, 24.514], [10.481, 3.79, 18.406], [6.002, 5.434, 17.979], [8.723, 6.135, 22.873], [6.635, 0.001, 17.86], [1.644, 9.536, 18.352], [9.987, 4.095, 22.132], [5.488, 1.751, 15.651], [7.186, 10.358, 19.798], [9.696, 9.009, 15.927], [9.76, 2.217, 19.456], [0.055, 0.346, 18.423], [2.756, 2.173, 18.794], [0.254, 2.46, 21.242], [5.321, 5.935, 23.383], [9.187, 7.682, 20.724], [5.608, 2.321, 21.516], [7.646, 5.467, 15.689], [3.634, 9.526, 23.341], [3.355, 9.519, 19.32], [10.407, 6.034, 21.412], [7.66, 7.713, 22.167], [4.018, 2.73, 20.326], [5.466, 3.126, 13.327], [3.861, 5.565, 19.79], [6.706, 4.936, 24.357], [9.728, 3.873, 16.615], [0.426, 7.636, 22.637], [5.553, 9.978, 23.323], [2.587, 6.595, 18.707], [6.547, 8.583, 20.557], [7.467, 2.802, 22.424], [6.219, 6.24, 21.493], [1.485, 3.607, 19.966], [3.001, 8.01, 20.705], [2.045, 2.598, 22.258], [1.573, 0.879, 20.226], [2.798, 0.67, 22.086], [6.119, 8.006, 23.493], [9.476, 5.209, 19.472], [5.804, 6.771, 19.492], [9.173, 10.275, 19.998], [6.439, 0.391, 21.706], [4.679, 4.222, 22.36], [4.116, 0.051, 20.775], [3.567, 6.667, 23.885], [3.02, 4.251, 21.296], [1.132, 2.046, 17.692], [9.357, 7.126, 18.587], [8.602, 9.392, 22.784], [9.946, 0.927, 22.228], [4.462, 8.004, 18.521], [8.958, 2.522, 24.463], [0.822, 9.497, 14.745], [1.894, 5.761, 21.851], [4.514, 1.413, 22.91], [9.794, 5.356, 15.266], [3.224, 6.519, 16.685], [8.235, 1.051, 23.344], [0.729, 1.771, 13.959], [10.216, 9.399, 21.627], [8.36, 4.178, 23.558], [1.694, 4.882, 17.864], [5.238, 4.482, 15.64], [6.439, 1.819, 19.657], [2.517, 7.794, 22.641], [1.512, 9.725, 22.389], [5.65, 1.809, 17.681], [2.943, 4.586, 16.308], [5.786, 5.754, 11.785], [5.013, 1.667, 11.679], [5.746, 6.537, 14.117], [5.472, 0.102, 13.226], [2.112, 4.101, 13.097], [7.365, 3.951, 12.563], [8.592, 2.144, 15.622], [2.45, 7.437, 14.688], [9.737, 0.487, 16.56], [7.584, 9.972, 13.097], [3.96, 3.199, 17.575], [6.124, 8.697, 16.626], [3.962, 0.662, 18.182], [7.397, 7.474, 18.406], [4.46, 8.707, 14.937]]}, "structure_after_r2SCAN": {"cell_angstrom": [10.5, 10.5, 30.0], "elements": "Si O O Si Si Si Si O O Si Si O Si O O O O O O Si O O Si O O O O Si O Si O Si O O O O O O Si O O O Si O Si O Si Si O Si O Si Si O O Si O O O O O O O Si O Si O O O O O O O O O O Hf O O O O O O Hf Hf O Hf Hf Hf Hf O Hf O O Hf Hf Hf O O O O O O Hf Hf O O O O O O O Hf O O Hf O O O O O Hf O Hf O O O O O O O Hf O Hf O Hf Hf O O O Hf O Hf Hf O Ca Na O Ca Na Ca Ca O Ca O Ca O O O", "tags": "111001111100101010001101100110101000101010111000011100101001101101110101111211211211111112111211211121221121112122111221211122121221121121112211111111111111111", "positions_angstrom": [[1.373, 0.513, 13.822], [3.206, 3.573, 14.955], [3.549, 9.086, 12.577], [3.596, 3.694, 6.877], [5.059, 10.08, 8.697], [6.505, 5.184, 16.706], [4.104, 6.041, 11.655], [1.338, 5.588, 15.13], [3.422, 6.216, 13.101], [4.251, 10.032, 13.763], [6.963, 6.134, 8.464], [6.933, 4.547, 8.755], [9.742, 6.977, 12.322], [4.485, 0.013, 5.486], [7.939, 9.534, 15.257], [4.47, 0.942, 8.001], [10.01, 8.394, 11.575], [0.477, 1.61, 8.144], [4.698, 9.013, 7.549], [1.615, 8.083, 7.336], [3.875, 7.309, 10.668], [10.348, 5.799, 9.571], [4.222, 6.594, 6.83], [0.306, 3.335, 11.803], [8.866, 3.982, 10.462], [10.227, 4.294, 7.486], [6.672, 10.283, 8.863], [3.438, 8.82, 10.989], [0.845, 10.563, 12.348], [5.058, 1.201, 6.484], [9.519, 4.072, 14.006], [3.952, 9.093, 6.085], [10.165, 10.445, 10.007], [4.401, 7.62, 5.549], [2.312, 8.982, 6.127], [0.42, 6.954, 7.263], [2.992, 0.611, 13.955], [8.428, 6.353, 7.762], [3.099, 3.576, 9.792], [5.656, 6.439, 7.572], [0.268, 5.751, 11.925], [4.059, 3.789, 8.424], [0.496, 9.601, 11.111], [3.206, 2.21, 10.527], [7.524, 3.381, 9.722], [4.502, 2.638, 6.033], [7.608, 0.792, 7.964], [0.862, 3.185, 7.961], [8.03, 2.126, 8.836], [6.882, 7.07, 11.379], [8.748, 1.753, 13.202], [10.333, 4.613, 10.744], [9.959, 5.845, 8.002], [2.048, 3.235, 6.861], [9.864, 7.239, 13.896], [10.395, 0.1, 8.398], [6.908, 7.102, 9.762], [1.39, 3.783, 9.388], [3.802, 5.15, 6.228], [4.394, 9.819, 10.138], [1.888, 8.985, 10.572], [8.996, 0.065, 7.535], [6.994, 3.713, 17.206], [4.828, 3.415, 14.862], [0.916, 9.347, 8.137], [9.998, 2.744, 13.146], [6.523, 2.923, 10.829], [6.656, 8.392, 12.189], [6.688, 1.162, 6.648], [3.384, 4.776, 10.898], [2.917, 7.122, 7.745], [8.283, 6.373, 11.91], [0.798, 7.424, 19.591], [9.916, 7.381, 16.664], [9.638, 9.489, 18.031], [6.8, 0.883, 24.589], [10.44, 4.295, 18.498], [5.916, 5.999, 17.961], [8.73, 6.659, 22.949], [6.577, 0.453, 17.944], [1.601, 10.056, 18.446], [9.994, 4.619, 22.208], [5.47, 2.201, 15.733], [7.159, 10.865, 19.876], [9.691, 9.484, 16.022], [9.746, 2.732, 19.558], [0.034, 0.854, 18.497], [2.714, 2.705, 18.904], [0.255, 2.984, 21.333], [5.328, 6.459, 23.459], [9.198, 8.21, 20.795], [5.612, 2.849, 21.595], [7.591, 5.883, 15.702], [3.641, 10.051, 23.417], [3.332, 10.021, 19.39], [10.416, 6.555, 21.5], [7.667, 8.237, 22.243], [3.996, 3.219, 20.434], [5.325, 3.489, 13.374], [3.853, 6.073, 19.871], [6.712, 5.461, 24.433], [9.639, 4.31, 16.722], [0.432, 8.16, 22.713], [5.56, 10.502, 23.399], [2.578, 7.087, 18.773], [6.529, 9.092, 20.629], [7.474, 3.326, 22.499], [6.224, 6.749, 21.558], [1.474, 4.134, 20.054], [2.985, 8.509, 20.769], [2.052, 3.122, 22.334], [1.568, 1.402, 20.307], [2.804, 1.194, 22.161], [6.126, 8.53, 23.569], [9.454, 5.718, 19.561], [5.777, 7.275, 19.571], [9.147, 10.795, 20.072], [6.446, 0.915, 21.782], [4.686, 4.746, 22.436], [4.118, 0.529, 20.859], [3.574, 7.191, 23.961], [3.02, 4.767, 21.393], [1.101, 2.557, 17.783], [9.342, 7.625, 18.674], [8.609, 9.917, 22.86], [9.953, 1.451, 22.304], [4.435, 8.501, 18.587], [8.965, 3.046, 24.538], [0.859, 9.831, 14.832], [1.901, 6.285, 21.926], [4.521, 1.937, 22.985], [9.741, 5.768, 15.365], [3.182, 6.976, 16.736], [8.242, 1.575, 23.42], [0.774, 2.036, 13.968], [10.222, 9.927, 21.706], [8.366, 4.702, 23.634], [1.666, 5.357, 17.951], [5.18, 4.918, 15.663], [6.414, 2.321, 19.722], [2.524, 8.318, 22.717], [1.519, 10.249, 22.465], [5.598, 2.275, 17.776], [2.905, 5.036, 16.406], [5.741, 5.934, 11.815], [4.93, 1.933, 11.824], [5.693, 6.874, 14.119], [5.519, 0.323, 13.254], [1.999, 4.386, 13.236], [7.305, 4.134, 12.581], [8.489, 2.573, 15.719], [2.406, 7.75, 14.682], [9.733, 0.959, 16.611], [7.618, 10.195, 13.07], [3.95, 3.695, 17.686], [6.12, 9.101, 16.686], [3.906, 1.176, 18.29], [7.388, 7.937, 18.495], [4.466, 8.999, 14.979]]}, "run_times": ["melt and quench of 2 cells with the learned potential PET-MAD, 64 runs (159 atoms): 2,047 to 5,089 s each on 4 vCPUs (AMD EPYC, Intel Xeon).", "r²SCAN relaxation, 128 runs (159 atoms): 94 to 1,174 s each on 16 vCPUs (AMD EPYC, Intel Xeon).", "HSE06 single point, 4 runs (159 atoms): 416 to 817 s each on 16 vCPUs (AMD EPYC, Intel Xeon)."]}